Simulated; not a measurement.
{"series": "Selective deposition: a molecule's loss from a layer of SiMe₂(NMe₂)₂ [bis(dimethylamino)dimethylsilane] on Cu₂O(100) with 5.6 bridging OH per nm² (a model of copper's native oxide), by each co-reactant", "what_changes": "the co-reactant", "about": "These values are gathered from the members' own records, and the series may have further members that aren't given here. A pair of members is compared in the methods that have both. The methods disagree on it if two put it in opposite orders, each by more than any stated margin, and it's otherwise too close to tell if one is within that margin. Signs are counted likewise. A percentage is null where the mean size is within the margin. Agreement between methods doesn't show that they're right.", "quantities": [{"quantity": "the energy of the fastest reaction's top, from the reactants, in eV", "methods_and_checks": ["Each member is the first loss from one small, full layer, of a molecule from its better-held half (or of the nearest pairs, for a disulfide). A molecule's going back as it came is left out of the losses by heat. Which sorts were searched depends on what lies near those molecules, such as a proton of the face's, so a difference between members may be their packings' doing. A lower path, or another reaction altogether, may exist. Plane-wave PAW DFT on slabs in the DFT code. Learned potentials proposed the structures, r²SCAN+rVV10 converged them, and any other method is a single point on those. Energies have no zero-point terms. The fastest of the searched reactions is taken for each member, by transition-state theory at 250 °C and 10 Pa, so its sort can change along the series. No rate can exceed the gas's collisions with a site. A star marks what is bound to the surface, and an amorphous face is one small patch, whose sites may not be typical. A product can fall back until its by-product leaves, or until a further step uses it up, which is assumed to take a second. An H atom that splits off an arriving molecule on a metal is assumed not to return. This method's transition states missed our check against measurements: r²SCAN+rVV10 put 18 of 19, mostly of small molecules on silicon and metals, lower against the gas than experiments do, and was off by 0.38 eV on average (76% of their mean size, or 3.7 decades in a rate at 250 °C), and rev-vdW-DF2 by 0.30 eV (59%). A second check judged r²SCAN+rVV10's mean errors by pass marks that we fixed beforehand. Its measurements are mostly of small molecules, and its desorptions mostly of weakly bound ones, near 200 K. The 55 free-energy barriers to desorption from metals were 22% off, mostly too high, which passes, but is no better than guessing one value for all (rev-vdW-DF2 was 30% off, mostly too low, and misses). Without Au and Ag r²SCAN+rVV10's error is 32%, which would miss. The 31 on bare oxides and graphite were 18% off, which passes (rev-vdW-DF2 was 29% off, and misses). The 20 prefactors of desorption were 1.5 decades off, mostly too high, which only just passes, but is no better than guessing one value for all. The 16 free-energy barriers to a first reaction on metals were 26% off, mostly too low, which misses (rev-vdW-DF2 was 26% off, mostly too low, and misses). The 14 free-energy barriers to a layer's decomposition on metals were 51% off, mostly too high, which misses, and is no better than guessing one value for all (rev-vdW-DF2 was 50% off, and misses). The worst was four times too high, in a perfect layer that left its fragments no free site, and 3 more layers gave no value. The 10 chances that a precursor reacts at a collision were 4.2 decades off, too high in 8, which misses, and is no better than guessing one value for all (rev-vdW-DF2 was 4.0 decades off, too high in 8, and misses). About half of those references are our estimates from the dose that saturates a face, whereas the calculation is for its best site. The 12 chances that H₂ or CH₄ reacts at a collision with a metal were 1.6 decades off, too high in 12, which passes (rev-vdW-DF2 was 1.0 decades off, too high in 10, and passes). The 43 full layers' densities were 27% off, which misses. On metals the outcome was right for 42 of 43 molecules that react on heating, and 18 of 27 that leave whole, which misses. Another 5 of its slowest cases hadn't ended. No rate was checked for a precursor of Mo, Ru or Hf, on a native oxide, or for any precursor on a layer. These are calculated steps on ideal slabs, and no forecast of whether or where a film grows, even where the methods agree. A rule that we built on such steps called 22 of 50 published cases of selective deposition rightly (44%), where always saying “no selectivity” gets 25."], "members": [{"member": "H₂ [hydrogen]", "note": "C₄H₁₂NOSi* + H₂ → C₄H₁₃NOSi + H*.", "r²SCAN+rVV10": 0.84, "rev-vdW-DF2": 0.89, "optB88-vdW": 0.94, "HSE06-D3(BJ)": 0.92}, {"member": "H₂O [water]", "note": "C₄H₁₂NOSi* + H₂O → C₄H₁₃NOSi + OH*. Its saddle is very loose, or another motion's.", "r²SCAN+rVV10": 0.8, "rev-vdW-DF2": 0.86, "optB88-vdW": 0.85, "HSE06-D3(BJ)": 1.34}], "agreement": {"margin": 0.03, "all methods": {"on_each_member's_sign": {"agree": 2, "disagree": 0}, "on_each_pair's_order": {"agree": 0, "disagree": 1}}, "rev-vdW-DF2 against r²SCAN+rVV10": {"on_each_member's_sign": {"agree": 2, "disagree": 0}, "on_each_pair's_order": {"agree": 0, "disagree": 0, "too_close_to_tell": 1}, "mean_difference": 0.055, "mean_absolute_difference_as_percent_of_the_mean_size": 6.7, "mean_absolute_difference_in_changes_between_members_as_percent_of_their_mean_size": 25.0}, "optB88-vdW against r²SCAN+rVV10": {"on_each_member's_sign": {"agree": 2, "disagree": 0}, "on_each_pair's_order": {"agree": 1, "disagree": 0}, "mean_difference": 0.075, "mean_absolute_difference_as_percent_of_the_mean_size": 9.1, "mean_absolute_difference_in_changes_between_members_as_percent_of_their_mean_size": 125.0}, "HSE06-D3(BJ) against r²SCAN+rVV10": {"on_each_member's_sign": {"agree": 2, "disagree": 0}, "on_each_pair's_order": {"agree": 0, "disagree": 1}, "mean_difference": 0.31, "mean_absolute_difference_as_percent_of_the_mean_size": 37.8, "mean_absolute_difference_in_changes_between_members_as_percent_of_their_mean_size": 1150.0}}}, {"quantity": "the fastest reaction's barrier from the bound molecule, in eV", "methods_and_checks": ["Each member is the first loss from one small, full layer, of a molecule from its better-held half (or of the nearest pairs, for a disulfide). A molecule's going back as it came is left out of the losses by heat. Which sorts were searched depends on what lies near those molecules, such as a proton of the face's, so a difference between members may be their packings' doing. A lower path, or another reaction altogether, may exist. Plane-wave PAW DFT on slabs in the DFT code. Learned potentials proposed the structures, r²SCAN+rVV10 converged them, and any other method is a single point on those. Energies have no zero-point terms. The fastest of the searched reactions is taken for each member, by transition-state theory at 250 °C and 10 Pa, so its sort can change along the series. No rate can exceed the gas's collisions with a site. A star marks what is bound to the surface, and an amorphous face is one small patch, whose sites may not be typical. A product can fall back until its by-product leaves, or until a further step uses it up, which is assumed to take a second. An H atom that splits off an arriving molecule on a metal is assumed not to return. This method's transition states missed our check against measurements: r²SCAN+rVV10 put 18 of 19, mostly of small molecules on silicon and metals, lower against the gas than experiments do, and was off by 0.38 eV on average (76% of their mean size, or 3.7 decades in a rate at 250 °C), and rev-vdW-DF2 by 0.30 eV (59%). A second check judged r²SCAN+rVV10's mean errors by pass marks that we fixed beforehand. Its measurements are mostly of small molecules, and its desorptions mostly of weakly bound ones, near 200 K. The 55 free-energy barriers to desorption from metals were 22% off, mostly too high, which passes, but is no better than guessing one value for all (rev-vdW-DF2 was 30% off, mostly too low, and misses). Without Au and Ag r²SCAN+rVV10's error is 32%, which would miss. The 31 on bare oxides and graphite were 18% off, which passes (rev-vdW-DF2 was 29% off, and misses). The 20 prefactors of desorption were 1.5 decades off, mostly too high, which only just passes, but is no better than guessing one value for all. The 16 free-energy barriers to a first reaction on metals were 26% off, mostly too low, which misses (rev-vdW-DF2 was 26% off, mostly too low, and misses). The 14 free-energy barriers to a layer's decomposition on metals were 51% off, mostly too high, which misses, and is no better than guessing one value for all (rev-vdW-DF2 was 50% off, and misses). The worst was four times too high, in a perfect layer that left its fragments no free site, and 3 more layers gave no value. The 10 chances that a precursor reacts at a collision were 4.2 decades off, too high in 8, which misses, and is no better than guessing one value for all (rev-vdW-DF2 was 4.0 decades off, too high in 8, and misses). About half of those references are our estimates from the dose that saturates a face, whereas the calculation is for its best site. The 12 chances that H₂ or CH₄ reacts at a collision with a metal were 1.6 decades off, too high in 12, which passes (rev-vdW-DF2 was 1.0 decades off, too high in 10, and passes). The 43 full layers' densities were 27% off, which misses. On metals the outcome was right for 42 of 43 molecules that react on heating, and 18 of 27 that leave whole, which misses. Another 5 of its slowest cases hadn't ended. No rate was checked for a precursor of Mo, Ru or Hf, on a native oxide, or for any precursor on a layer. These are calculated steps on ideal slabs, and no forecast of whether or where a film grows, even where the methods agree. A rule that we built on such steps called 22 of 50 published cases of selective deposition rightly (44%), where always saying “no selectivity” gets 25."], "members": [{"member": "H₂ [hydrogen]", "note": "C₄H₁₂NOSi* + H₂ → C₄H₁₃NOSi + H*.", "r²SCAN+rVV10": 0.91, "rev-vdW-DF2": 0.92, "optB88-vdW": 0.99, "HSE06-D3(BJ)": 0.96}, {"member": "H₂O [water]", "note": "C₄H₁₂NOSi* + H₂O → C₄H₁₃NOSi + OH*. Its saddle is very loose, or another motion's.", "r²SCAN+rVV10": 1.49, "rev-vdW-DF2": 1.41, "optB88-vdW": 1.44, "HSE06-D3(BJ)": 1.88}], "agreement": {"margin": 0.03, "all methods": {"on_each_member's_sign": {"agree": 2, "disagree": 0}, "on_each_pair's_order": {"agree": 1, "disagree": 0}}, "rev-vdW-DF2 against r²SCAN+rVV10": {"on_each_member's_sign": {"agree": 2, "disagree": 0}, "on_each_pair's_order": {"agree": 1, "disagree": 0}, "mean_difference": -0.035, "mean_absolute_difference_as_percent_of_the_mean_size": 3.8, "mean_absolute_difference_in_changes_between_members_as_percent_of_their_mean_size": 15.5}, "optB88-vdW against r²SCAN+rVV10": {"on_each_member's_sign": {"agree": 2, "disagree": 0}, "on_each_pair's_order": {"agree": 1, "disagree": 0}, "mean_difference": 0.015, "mean_absolute_difference_as_percent_of_the_mean_size": 5.4, "mean_absolute_difference_in_changes_between_members_as_percent_of_their_mean_size": 22.4}, "HSE06-D3(BJ) against r²SCAN+rVV10": {"on_each_member's_sign": {"agree": 2, "disagree": 0}, "on_each_pair's_order": {"agree": 1, "disagree": 0}, "mean_difference": 0.22, "mean_absolute_difference_as_percent_of_the_mean_size": 18.3, "mean_absolute_difference_in_changes_between_members_as_percent_of_their_mean_size": 58.6}}}, {"quantity": "the fastest reaction's effective free-energy barrier G at 250 °C and 10 Pa, in eV, such that its rate for a site is (kT/h) exp(−G/kT)", "methods_and_checks": ["Each member is the first loss from one small, full layer, of a molecule from its better-held half (or of the nearest pairs, for a disulfide). A molecule's going back as it came is left out of the losses by heat. Which sorts were searched depends on what lies near those molecules, such as a proton of the face's, so a difference between members may be their packings' doing. A lower path, or another reaction altogether, may exist. Plane-wave PAW DFT on slabs in the DFT code. Learned potentials proposed the structures, r²SCAN+rVV10 converged them, and any other method is a single point on those. Energies have no zero-point terms. The fastest of the searched reactions is taken for each member, by transition-state theory at 250 °C and 10 Pa, so its sort can change along the series. No rate can exceed the gas's collisions with a site. A star marks what is bound to the surface, and an amorphous face is one small patch, whose sites may not be typical. A product can fall back until its by-product leaves, or until a further step uses it up, which is assumed to take a second. An H atom that splits off an arriving molecule on a metal is assumed not to return. This method's transition states missed our check against measurements: r²SCAN+rVV10 put 18 of 19, mostly of small molecules on silicon and metals, lower against the gas than experiments do, and was off by 0.38 eV on average (76% of their mean size, or 3.7 decades in a rate at 250 °C), and rev-vdW-DF2 by 0.30 eV (59%). A second check judged r²SCAN+rVV10's mean errors by pass marks that we fixed beforehand. Its measurements are mostly of small molecules, and its desorptions mostly of weakly bound ones, near 200 K. The 55 free-energy barriers to desorption from metals were 22% off, mostly too high, which passes, but is no better than guessing one value for all (rev-vdW-DF2 was 30% off, mostly too low, and misses). Without Au and Ag r²SCAN+rVV10's error is 32%, which would miss. The 31 on bare oxides and graphite were 18% off, which passes (rev-vdW-DF2 was 29% off, and misses). The 20 prefactors of desorption were 1.5 decades off, mostly too high, which only just passes, but is no better than guessing one value for all. The 16 free-energy barriers to a first reaction on metals were 26% off, mostly too low, which misses (rev-vdW-DF2 was 26% off, mostly too low, and misses). The 14 free-energy barriers to a layer's decomposition on metals were 51% off, mostly too high, which misses, and is no better than guessing one value for all (rev-vdW-DF2 was 50% off, and misses). The worst was four times too high, in a perfect layer that left its fragments no free site, and 3 more layers gave no value. The 10 chances that a precursor reacts at a collision were 4.2 decades off, too high in 8, which misses, and is no better than guessing one value for all (rev-vdW-DF2 was 4.0 decades off, too high in 8, and misses). About half of those references are our estimates from the dose that saturates a face, whereas the calculation is for its best site. The 12 chances that H₂ or CH₄ reacts at a collision with a metal were 1.6 decades off, too high in 12, which passes (rev-vdW-DF2 was 1.0 decades off, too high in 10, and passes). The 43 full layers' densities were 27% off, which misses. On metals the outcome was right for 42 of 43 molecules that react on heating, and 18 of 27 that leave whole, which misses. Another 5 of its slowest cases hadn't ended. No rate was checked for a precursor of Mo, Ru or Hf, on a native oxide, or for any precursor on a layer. These are calculated steps on ideal slabs, and no forecast of whether or where a film grows, even where the methods agree. A rule that we built on such steps called 22 of 50 published cases of selective deposition rightly (44%), where always saying “no selectivity” gets 25."], "members": [{"member": "H₂ [hydrogen]", "note": "C₄H₁₂NOSi* + H₂ → C₄H₁₃NOSi + H*. In r²SCAN+rVV10 that rate is 10^-5.9 s⁻¹.", "r²SCAN+rVV10": 1.97, "rev-vdW-DF2": 2.01, "optB88-vdW": 2.07, "HSE06-D3(BJ)": 2.05}, {"member": "H₂O [water]", "note": "C₄H₁₂NOSi* + H₂O → C₄H₁₃NOSi + OH*. Its saddle is very loose, or another motion's. In r²SCAN+rVV10 that rate is 10^-6.4 s⁻¹.", "r²SCAN+rVV10": 2.02, "rev-vdW-DF2": 2.08, "optB88-vdW": 2.08, "HSE06-D3(BJ)": 2.57}], "agreement": {"margin": 0.05, "all methods": {"on_each_member's_sign": {"agree": 2, "disagree": 0}, "on_each_pair's_order": {"agree": 0, "disagree": 0, "too_close_to_tell": 1}}, "rev-vdW-DF2 against r²SCAN+rVV10": {"on_each_member's_sign": {"agree": 2, "disagree": 0}, "on_each_pair's_order": {"agree": 0, "disagree": 0, "too_close_to_tell": 1}, "mean_difference": 0.05, "mean_absolute_difference_as_percent_of_the_mean_size": 2.5, "mean_absolute_difference_in_changes_between_members_as_percent_of_their_mean_size": 40.0}, "optB88-vdW against r²SCAN+rVV10": {"on_each_member's_sign": {"agree": 2, "disagree": 0}, "on_each_pair's_order": {"agree": 0, "disagree": 0, "too_close_to_tell": 1}, "mean_difference": 0.08, "mean_absolute_difference_as_percent_of_the_mean_size": 4.0, "mean_absolute_difference_in_changes_between_members_as_percent_of_their_mean_size": 80.0}, "HSE06-D3(BJ) against r²SCAN+rVV10": {"on_each_member's_sign": {"agree": 2, "disagree": 0}, "on_each_pair's_order": {"agree": 0, "disagree": 0, "too_close_to_tell": 1}, "mean_difference": 0.315, "mean_absolute_difference_as_percent_of_the_mean_size": 15.8, "mean_absolute_difference_in_changes_between_members_as_percent_of_their_mean_size": 940.0}}}]}